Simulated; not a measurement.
{"formula": "Li2SO4·H2O", "space_group": "P2_1", "property": "an insulator's quasiparticle gap, as photoemission measures it", "method": {"name": "G₀W₀, starting from the crystal as relaxed in r²SCAN", "program": "dft", "settings": {"start": "HSE06"}, "as_run": ["G₀W₀ from HSE06, by the DFT code, on the structure that r²SCAN relaxed in the DFT code, with the screening's full dependence on frequency and without spin–orbit coupling or phonons."], "by_quantity": ["band gap, least direct gap: G₀W₀ from HSE06"], "in_general": "One step of many-body perturbation theory corrects a starting functional's band edges for screened exchange and correlation. Excitons, phonons and spin–orbit coupling, which usually lower absorption edges, are left out. Started from r²SCAN it averaged 0.1 eV above 24 simple solids' measured gaps, and started from HSE06 0.3, scattering by 0.2. From r²SCAN, shallow filled d levels left gaps too narrow, by 1.4 eV in CuCl and 0.5 in ZnO, probably partly because our basis is incomplete. The DFT code calculates the quasiparticle levels. Our own scripts extrapolate them in plane waves and k-points, interpolate the corrections onto the crystal's denser bands, and for heavy atoms may estimate spin–orbit coupling from its effect in r²SCAN."}, "notes": ["G₀W₀ from HSE06, by the DFT code, on the structure that r²SCAN relaxed in the DFT code, with the screening's full dependence on frequency and without spin–orbit coupling or phonons."], "caution": "Some of these results are doubtful; see the notes after them.", "values": {"band_gap_by_G₀W₀_from_HSE06_in_eV": 10.24, "least_direct_gap_by_G₀W₀_from_HSE06_in_eV": 10.24, "excess_of_the_least_direct_gap_over_the_band_gap_by_G₀W₀_from_HSE06_in_eV": 0}, "structure": {"cell": {"a": 5.457, "b": 4.82, "c": 8.134, "beta": 107.05}, "sites": [["Li", "2a", 0.0593, 0, 0.3953], ["Li", "2a", 0.1959, 0.5099, 0.0068], ["H", "2a", 0.4719, 0.8927, 0.3149], ["H", "2a", 0.4931, 0.6348, 0.5485], ["S", "2a", 0.209, 0.0122, 0.7919], ["O", "2a", 0.0645, 0.124, 0.621], ["O", "2a", 0.1028, 0.1331, 0.9244], ["O", "2a", 0.1764, 0.7065, 0.79], ["O", "2a", 0.4138, 0.9645, 0.4088], ["O", "2a", 0.4811, 0.0869, 0.8287]], "relaxed_in": "r²SCAN", "starting_structure": "a measured one from the Crystallography Open Database"}, "notes_on_the_results": {"notes": ["Band gap by G₀W₀: 10.24 eV, direct, at Γ. Other k-points, in another valley or along a flat band, lie so near an edge in energy that whether the gap is direct is too close to tell. Taken at face value, the valence band is 0.01 eV lower at the zone-boundary point k = (0, 0.5, 0) than at Γ. Here k is in the reciprocal axes of the conventional cell.", "In HSE06, G₀W₀'s two edge states lie 7.70 eV apart. With bare exact exchange in place of HSE06's exchange and correlation they would lie 16.2 eV apart, so screening takes back 5.9 eV. The quasiparticles' weights Z are 0.84 at the top and 0.90 at the bottom.", "Convergence: 32 k-points, with the screening and the empty bands cut off at 100 eV, give an unconverged 9.53 eV. Extrapolating the mesh, from 16 and 32 points, changes that by −0.01 eV. Extrapolating the basis, by runs with harder PAW files and cutoffs of up to 260 eV on a coarser mesh, from r²SCAN, and by a remainder that is fitted to higher cutoffs in small cells, changes it by +0.71 eV. The numerical error is about ±0.11 eV, mostly from the basis."], "on_the_method": {"caveats": ["The numerical error is about ±0.11 eV, mostly from the basis."], "uncertainty_of_the_calculation": {"band gap": "0.11 eV"}}}, "run_times": {"this_calculation": ["G₀W₀@HSE06 quasiparticle energies with their ground state (20 atoms, 16 k-points, 508 bands, 100 eV screening cutoff): 10 min on 4 vCPUs (AMD EPYC).", "G₀W₀@HSE06 quasiparticle energies with their ground state (20 atoms, 32 k-points, 508 bands, 100 eV screening cutoff): 12 min on 16 vCPUs (AMD EPYC).", "G₀W₀@r²SCAN quasiparticle energies with their ground state, 3 runs (20 atoms, 4 k-points): from 35 s (508 bands, 100 eV screening cutoff) to 3.6 min (1,028 bands, 165 eV screening cutoff) on 4 vCPUs (AMD EPYC), summing to 5.4 min.", "G₀W₀@r²SCAN quasiparticle energies with their ground state (20 atoms, 4 k-points, 1,991 bands, 260 eV screening cutoff): 6.5 min on 16 vCPUs (Intel Xeon).", "r²SCAN single point with band energies (20 atoms, 48 k-points, bands at 10 k-points): 10 s on 4 vCPUs (AMD EPYC).", "Together these used 5.9 vCPU-hours."]}}